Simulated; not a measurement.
{"formula": "MoS2", "space_group": "P6_3/mmc", "property": "point defect", "of": {"defect": "interstitial Li"}, "method": {"name": "HSE06 supercell at one k-point, with the atoms relaxed from where r²SCAN+rVV10 left them after a search in PBEsol, and corrected for its size, with r²SCAN+rVV10's changes of energy in a larger supercell of 114 atoms", "program": "VASP 6.6.1, with our DFT code for the band gap and the permittivities, and pydefect 0.10.1 for the correction", "known_error": "This sort of defect wasn't checked systematically, but donors' levels deeper than 0.1 eV were 0.3 eV from measured ones on average, and anion vacancies' 0.5 eV; those tests had no larger supercell and no relaxation in the hybrid. This method failed a later check on impurities of many sorts, though it would have passed without the cases in Ge. It missed 11 of 52 measured levels, and we allowed at most a fifth. With each missed one put at a band edge, it was off by 17% of the gap on average, and a guess of mid-gap by 24%. That leaves out 54 more, which it hadn't settled or hadn't been run for. Of the 33 in hosts other than Ge it missed 2, and was off by 9%, against that guess's 24%."}, "notes": ["Charges from +1 to −1 were calculated, in a supercell of 54 atoms whose images lie 9.5 Å apart. There, at one mean-value k-point, away from Γ, VASP relaxed nine defect structures with PBEsol, and then, with r²SCAN+rVV10, the best at each charge that the defect held. A relaxation stops, often at its first step in the second functional, once it is predicted to gain under 4 meV more in the first or 8 meV in the second, and that gain is counted. One that runs out of steps may have up to 50 meV left. The size correction (after Kumagai and Oba) uses a static permittivity of 5.8 to 14.8 by axis.", "Only its likeliest places were calculated, so a lower one may have been missed. Only the nearest neighbours are listed, so longer bonds may be left out.", "A shallow level's depth isn't the hybrid's own, since the model takes its mass and permittivity from the study in r²SCAN."], "caution": "Some of these results are doubtful; see the notes after them.", "values": {"host_band_gap_eV": 1.45, "stable_charges": [1, 0], "transition_levels": [{"charges": "+1/0", "above_valence_band_eV": 1.36, "below_conduction_band_eV": 0.09, "kind": "shallow donor"}]}, "structure": {"cell": {"a": 3.173, "c": 12.435}, "sites": [["Mo", "2c", "1/3", "2/3", 0.25], ["S", "4f", "1/3", "2/3", 0.6249]], "relaxed_in": "r²SCAN+rVV10", "starting_structure": "a measured one from the Crystallography Open Database"}, "ground_state": {"method": "r²SCAN+rVV10", "program": "our DFT code", "energy_above_hull_meV_per_atom": 0, "magnetic_order": "none"}, "notes_on_the_results": {"notes": ["VASP then relaxed the perfect cell and four of the defect's structures in HSE06, on the same lattice but without dispersion forces. The perfect cell's atoms moved by up to 0.02 Å, which gained 0.19 eV, and the defect's structures were given the same moves beforehand. The valence-band top is the perfect cell's highest level, moved by r²SCAN's step from its k-point to the true top. The gap of 1.45 eV is HSE06's by our DFT code on r²SCAN's structure, less the 0.02 eV by which relaxing narrowed it at the cell's k-point.", "With r²SCAN+rVV10, VASP also relaxed the states that are stable or nearly so in a larger supercell, of 114 atoms whose images lie 13.8 Å apart, and corrected them likewise. That changed their energies by +0.06 eV at +1. HSE06 wasn't run in that cell, and its energies at those charges are given the same changes.", "As the Fermi level rises through the gap, the defect's charge goes from +1 to 0. (+1/0) is shallow: no deeper state of its electron was found, and a hydrogen-like model with a calculated band mass of 0.78 free-electron masses binds it by roughly 0.09 eV. No negative state was found to be stable in the gap (though the crossing (+1/−1) lies only 0.31 eV inside the conduction band).", "Counting from the valence-band top, the study from r²SCAN+rVV10's energies, in HSE06's gap of 1.47 eV on r²SCAN's structure, has (+1/0) shallow, about 0.09 eV from the conduction-band bottom by a hydrogen-like model.", "At a charge of +1, it has 6 S at 2.46 to 2.49 Å.", "At a charge of −1 it can rearrange, but the best such structure that was found misses being stable by 0.71 eV where it comes nearest: it has 4 S at 2.18 to 2.27 Å.", "The defect's own relaxation in HSE06 gained 0.00 eV at +1, 0.03 eV at 0 and 0.05 eV at −1.", "These further numbers aren't settled. Another state at a charge of 0 isn't counted, since some of the charge is in a band. If it is counted, then by HSE06's own states, at +1, 0 and −1, (+1/0) lies 0.06 eV inside the conduction band. The energy of so spread an electron depends on the cell. At its one k-point, the perfect crystal's lowest empty level lies 0.39 eV above the conduction-band bottom, and the electron gains up to 0.13 eV by exchange with itself.", "The functionals r²SCAN+rVV10, HSE06 and DD-RSH-CAM agree that this defect can turn positive (a donor level), and that it is stable at a charge of +1 and 0. A level counts here however deep it is, and needn't dope the crystal. The one level that can be compared is (+1/0): r²SCAN+rVV10, HSE06 and DD-RSH-CAM make it shallow by the same hydrogen-like model, and differ by under 1% of the gap. These results aren't independent: each hybrid starts from r²SCAN+rVV10's structures and spins and tries no other charge, and r²SCAN+rVV10 takes HSE06's band edges.", "Across a series of dopants between the atoms in this crystal, r²SCAN+rVV10 and HSE06 mostly agree on the trend of the levels that both give as values. Among 18 dopants, 64 pairs of those levels have the same charges and lie at least 5% of the gap apart in some functional, and both put 55 of these pairs in the same order. That leaves out any level that one of them doesn't settle, on which they may agree less. On whether a dopant can turn positive, negative, both or neither anywhere in the gap, they agree for 22 of the 23 whose stable charges both give. DD-RSH-CAM has too few of those levels to be compared.", "The remaining notes are on the crystal's structure and ground state.", "At its size, the gap in r²SCAN+rVV10 is typically 20 to 40% too narrow, by our tests, and can be under half the real one."]}, "run_times": {"this_property": ["Our DFT code, r²SCAN single point, 2 runs (6 atoms): 4 s (98 k-points) and 9 s (432 k-points) on 4 vCPUs (Intel Xeon).", "Our DFT code, r²SCAN single point with band energies, 4 runs (6 atoms): from 7 s (98 k-points, bands at 8 k-points) to 11 s (98 k-points, bands at 79 k-points) on 4 vCPUs (Intel Xeon), summing to 34 s.", "Our DFT code, HSE06 single point with band energies (6 atoms, 243 k-points, bands at 4 k-points): 47 s on 16 vCPUs (Intel Xeon).", "Our DFT code, r²SCAN DFPT Γ-point phonons, permittivity and Born charges with their ground state (6 atoms, 243 k-points, further k-points of its own for the field's response): 12 s on 16 vCPUs (Intel Xeon).", "pydefect, finite-size charge corrections, 12 runs: 2 to 3 s each on 4 vCPUs (AMD EPYC), summing to 29 s.", "Its runs, timed or not, include those on the perfect crystal, and the semilocal search for the defect's structures."]}}